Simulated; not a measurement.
{"material": "amorphous Nd₀.₆Si₀.₄O₁.₇ on 4H-SiC", "family": "amorphous insulators on GaN and silicon carbide", "design": {"channel": "4H-SiC", "host": "Nd", "guest": "Si", "share": 0.4, "nitrogen": 0}, "what": "one periodic stack of amorphous Nd₀.₆Si₀.₄O₁.₇ and 4H-SiC(0001), with two interfaces", "formula": "Nd22C120H24O75Si135", "method": "Quenched from the melt with the learned potential PET-MAD, and partly relaxed in r²SCAN (our DFT code) with the channel's inner planes held. The barriers use this stack's line-up, HSE06 edges for the channel, and dielectric-dependent PBE0 edges for the vibrating glass. The channel is two mirrored halves, whose backs are capped with hydrogen and face each other across a gap.", "check_against_measurements": {"summary": "Barriers for holes were compared with 18 photoemission values from three groups, mostly of simple oxides on GaN. A change of insulator within one group's values was 0.63 eV off, against 1.03 eV for predicting no change, but among the metal oxides alone it was hardly better than predicting no change. Barriers for electrons failed the same check (1.6 eV off, no better than no change), and oxynitrides, the interface's own dipole and the other properties are unchecked.", "properties": {"barrier for holes": {"bar": "missed, with an error in a change of 0.63 eV, where 0.5 was allowed and predicting no change gives 1.03", "least_change_taken_as_resolved": "0.65 eV"}}, "failed": {"barrier for electrons": "an error in a change of 1.63 eV, against a bar of 0.50 and 1.60 for predicting no change"}}, "known_limit": "Against 12 measured cases on GaN and SiC, ten of this method's conduction edges were within about 0.8 eV, as often high as low. MgO's was about 3 eV too low, and that of an oxide of Al and Ti 1.5 eV too high. So a change in the barrier for electrons between insulators was no better than predicting none. Where our DFT code holds a lanthanide's 4f shell in the core, it uses pslibrary's PAW files with an added f projector. That projector was set by agreement with VASP, so a repeat in VASP isn't wholly independent.", "caveats": ["The learned potential treated Nd as La. DFT has Nd with its 4f shell in the core, so the edges leave out any 4f levels.", "By our own rule, a cell is partly crystallised if its cations' strongest Bragg peak is over half a perfect crystal's. Glassy ones have 0.15 to 0.4 of it, and some lie between.", "The hybrid's gaps of these glasses can miss those of real films by about 2 eV either way. Silica's is 9.9 eV against a measured 8.9 (Afanas'ev and Stesmans, 2000), and MgO's barriers on GaN are 2.3 eV for holes and 0.1 for electrons, against a measured 1.2 and 2.8 (Supardan and colleagues, 2019)."], "quench_ps": 13.8, "partly_crystallised": false, "strongest_bragg_peak_of_the_cations": 0.214, "barriers_ev": {"electrons": 1.634, "holes": 1.752}, "r2scan_gap_at_one_k_point_ev": 2.743, "largest_force_left_ev_angstrom": 0.168, "structure_from_learned_potential": {"lattice_angstrom": [[9.228, 5.328, 0.0], [-9.228, 5.328, 0.0], [0.0, 0.0, 46.558]], "sites_fractional": [["Si", 0.9957, 0.498, 0.587], ["Si", 0.1602, 0.8277, 0.5884], ["Si", 0.9969, 0.0011, 0.5881], ["Si", 0.1631, 0.3317, 0.5877], ["Si", 0.3307, 0.6642, 0.5904], ["Si", 0.3303, 0.1651, 0.5874], ["Si", 0.4963, 0.4957, 0.5866], ["Si", 0.6636, 0.8323, 0.5895], ["Si", 0.4934, 0.9937, 0.5903], ["Si", 0.6596, 0.3324, 0.5888], ["Si", 0.8301, 0.6647, 0.5884], ["Si", 0.8301, 0.1654, 0.5873], ["C", 0.1641, 0.6643, 0.575], ["C", 0.3282, 0.996, 0.5762], ["C", 0.1644, 0.1653, 0.5747], ["C", 0.3301, 0.4978, 0.5753], ["C", 0.4966, 0.8314, 0.5757], ["C", 0.4963, 0.3298, 0.5737], ["C", 0.664, 0.6646, 0.5755], ["C", 0.8305, 0.9992, 0.5749], ["C", 0.6614, 0.1647, 0.5769], ["C", 0.8276, 0.4968, 0.5749], ["C", 0.9962, 0.8333, 0.5755], ["C", 0.9969, 0.3324, 0.5745], ["Si", 0.1668, 0.6665, 0.5345], ["Si", 0.3324, 0.9988, 0.5348], ["Si", 0.1664, 0.1665, 0.5341], ["Si", 0.3327, 0.4999, 0.5345], ["Si", 0.4992, 0.8331, 0.535], ["Si", 0.4996, 0.3328, 0.5337], ["Si", 0.6664, 0.6665, 0.5346], ["Si", 0.8327, 0.9996, 0.5343], ["Si", 0.6655, 0.166, 0.5349], ["Si", 0.8319, 0.4993, 0.5343], ["Si", 0.9993, 0.8335, 0.5345], ["Si", 0.9997, 0.3334, 0.534], ["C", 0.1667, 0.5, 0.5211], ["C", 0.3333, 0.8333, 0.5211], ["C", 0.1667, 1.0, 0.5211], ["C", 0.3333, 0.3333, 0.5211], ["C", 0.5, 0.6667, 0.5211], ["C", 0.5, 0.1667, 0.5211], ["C", 0.6667, 0.5, 0.5211], ["C", 0.8333, 0.8333, 0.5211], ["C", 0.6667, 1.0, 0.5211], ["C", 0.8333, 0.3333, 0.5211], ["C", 0.0, 0.6667, 0.5211], ["C", 0.0, 0.1667, 0.5211], ["Si", 0.1667, 0.5, 0.4804], ["Si", 0.3333, 0.8333, 0.4804], ["Si", 0.1667, 1.0, 0.4804], ["Si", 0.3333, 0.3333, 0.4804], ["Si", 0.5, 0.6667, 0.4804], ["Si", 0.5, 0.1667, 0.4804], ["Si", 0.6667, 0.5, 0.4804], ["Si", 0.8333, 0.8333, 0.4804], ["Si", 0.6667, 1.0, 0.4804], ["Si", 0.8333, 0.3333, 0.4804], ["Si", 0.0, 0.6667, 0.4804], ["Si", 0.0, 0.1667, 0.4804], ["C", 0.1667, 0.6667, 0.4669], ["C", 0.3333, 0.0, 0.4669], ["C", 0.1667, 0.1667, 0.4669], ["C", 0.3333, 0.5, 0.4669], ["C", 0.5, 0.8333, 0.4669], ["C", 0.5, 0.3333, 0.4669], ["C", 0.6667, 0.6667, 0.4669], ["C", 0.8333, 0.0, 0.4669], ["C", 0.6667, 0.1667, 0.4669], ["C", 0.8333, 0.5, 0.4669], ["C", 0.0, 0.8333, 0.4669], ["C", 0.0, 0.3333, 0.4669], ["Si", 0.1667, 0.6667, 0.4264], ["Si", 0.3333, 0.0, 0.4264], ["Si", 0.1667, 0.1667, 0.4264], ["Si", 0.3333, 0.5, 0.4264], ["Si", 0.5, 0.8333, 0.4264], ["Si", 0.5, 0.3333, 0.4264], ["Si", 0.6667, 0.6667, 0.4264], ["Si", 0.8333, 0.0, 0.4264], ["Si", 0.6667, 0.1667, 0.4264], ["Si", 0.8333, 0.5, 0.4264], ["Si", 0.0, 0.8333, 0.4264], ["Si", 0.0, 0.3333, 0.4264], ["C", 1.0, 0.5, 0.413], ["C", 0.1667, 0.8333, 0.413], ["C", 0.0, 0.0, 0.413], ["C", 0.1667, 0.3333, 0.413], ["C", 0.3333, 0.6667, 0.413], ["C", 0.3333, 0.1667, 0.413], ["C", 0.5, 0.5, 0.413], ["C", 0.6667, 0.8333, 0.413], ["C", 0.5, 1.0, 0.413], ["C", 0.6667, 0.3333, 0.413], ["C", 0.8333, 0.6667, 0.413], ["C", 0.8333, 0.1667, 0.413], ["Si", 1.0, 0.5, 0.3723], ["Si", 0.1667, 0.8333, 0.3723], ["Si", 0.0, 0.0, 0.3723], ["Si", 0.1667, 0.3333, 0.3723], ["Si", 0.3333, 0.6667, 0.3723], ["Si", 0.3333, 0.1667, 0.3723], ["Si", 0.5, 0.5, 0.3723], ["Si", 0.6667, 0.8333, 0.3723], ["Si", 0.5, 1.0, 0.3723], ["Si", 0.6667, 0.3333, 0.3723], ["Si", 0.8333, 0.6667, 0.3723], ["Si", 0.8333, 0.1667, 0.3723], ["C", 0.1667, 0.6667, 0.3587], ["C", 0.3333, 0.0, 0.3587], ["C", 0.1667, 0.1667, 0.3587], ["C", 0.3333, 0.5, 0.3587], ["C", 0.5, 0.8333, 0.3587], ["C", 0.5, 0.3333, 0.3587], ["C", 0.6667, 0.6667, 0.3587], ["C", 0.8333, 0.0, 0.3587], ["C", 0.6667, 0.1667, 0.3587], ["C", 0.8333, 0.5, 0.3587], ["C", 0.0, 0.8333, 0.3587], ["C", 0.0, 0.3333, 0.3587], ["H", 0.1667, 0.6667, 0.3358], ["H", 0.3333, 0.0, 0.3358], ["H", 0.1667, 0.1667, 0.3358], ["H", 0.3333, 0.5, 0.3358], ["H", 0.5, 0.8333, 0.3358], ["H", 0.5, 0.3333, 0.3358], ["H", 0.6667, 0.6667, 0.3358], ["H", 0.8333, 0.0, 0.3358], ["H", 0.6667, 0.1667, 0.3358], ["H", 0.8333, 0.5, 0.3358], ["H", 0.0, 0.8333, 0.3358], ["H", 0.0, 0.3333, 0.3358], ["Si", 0.9984, 0.502, 0.9991], ["Si", 0.1738, 0.832, 0.9998], ["Si", 0.0048, 0.9977, 0.0005], ["Si", 0.1604, 0.329, 0.9994], ["Si", 0.3317, 0.6607, 0.9961], ["Si", 0.3346, 0.1721, 0.9996], ["Si", 0.5054, 0.502, 0.9998], ["Si", 0.6694, 0.8398, 0.9981], ["Si", 0.5, 0.0024, 0.0012], ["Si", 0.665, 0.3367, 0.0044], ["Si", 0.8366, 0.6718, 0.0], ["Si", 0.8315, 0.1715, 0.0029], ["C", 0.1688, 0.6639, 0.0128], ["C", 0.3349, 0.0038, 0.0132], ["C", 0.1661, 0.166, 0.0133], ["C", 0.3331, 0.4973, 0.0117], ["C", 0.498, 0.8323, 0.0114], ["C", 0.4987, 0.3352, 0.0148], ["C", 0.67, 0.6725, 0.0126], ["C", 0.8377, 0.0041, 0.0126], ["C", 0.6646, 0.1672, 0.0156], ["C", 0.8338, 0.5045, 0.0136], ["C", 0.0043, 0.8328, 0.0134], ["C", 0.9989, 0.3362, 0.0137], ["Si", 0.1676, 0.666, 0.0535], ["Si", 0.3335, 0.0006, 0.0541], ["Si", 0.1666, 0.1666, 0.0541], ["Si", 0.3331, 0.4998, 0.0532], ["Si", 0.4988, 0.8322, 0.0533], ["Si", 0.499, 0.3335, 0.0549], ["Si", 0.6672, 0.6679, 0.0537], ["Si", 0.8342, 0.0005, 0.054], ["Si", 0.6659, 0.1662, 0.0555], ["Si", 0.8341, 0.5018, 0.0545], ["Si", 0.0007, 0.833, 0.0542], ["Si", 0.0004, 0.3344, 0.0543], ["C", 0.1667, 0.5, 0.0675], ["C", 0.3333, 0.8333, 0.0675], ["C", 0.1667, 1.0, 0.0675], ["C", 0.3333, 0.3333, 0.0675], ["C", 0.5, 0.6667, 0.0675], ["C", 0.5, 0.1667, 0.0675], ["C", 0.6667, 0.5, 0.0675], ["C", 0.8333, 0.8333, 0.0675], ["C", 0.6667, 1.0, 0.0675], ["C", 0.8333, 0.3333, 0.0675], ["C", 0.0, 0.6667, 0.0675], ["C", 0.0, 0.1667, 0.0675], ["Si", 0.1667, 0.5, 0.1082], ["Si", 0.3333, 0.8333, 0.1082], ["Si", 0.1667, 1.0, 0.1082], ["Si", 0.3333, 0.3333, 0.1082], ["Si", 0.5, 0.6667, 0.1082], ["Si", 0.5, 0.1667, 0.1082], ["Si", 0.6667, 0.5, 0.1082], ["Si", 0.8333, 0.8333, 0.1082], ["Si", 0.6667, 1.0, 0.1082], ["Si", 0.8333, 0.3333, 0.1082], ["Si", 0.0, 0.6667, 0.1082], ["Si", 0.0, 0.1667, 0.1082], ["C", 0.1667, 0.6667, 0.1217], ["C", 0.3333, 0.0, 0.1217], ["C", 0.1667, 0.1667, 0.1217], ["C", 0.3333, 0.5, 0.1217], ["C", 0.5, 0.8333, 0.1217], ["C", 0.5, 0.3333, 0.1217], ["C", 0.6667, 0.6667, 0.1217], ["C", 0.8333, 0.0, 0.1217], ["C", 0.6667, 0.1667, 0.1217], ["C", 0.8333, 0.5, 0.1217], ["C", 0.0, 0.8333, 0.1217], ["C", 0.0, 0.3333, 0.1217], ["Si", 0.1667, 0.6667, 0.1623], ["Si", 0.3333, 0.0, 0.1623], ["Si", 0.1667, 0.1667, 0.1623], ["Si", 0.3333, 0.5, 0.1623], ["Si", 0.5, 0.8333, 0.1623], ["Si", 0.5, 0.3333, 0.1623], ["Si", 0.6667, 0.6667, 0.1623], ["Si", 0.8333, 0.0, 0.1623], ["Si", 0.6667, 0.1667, 0.1623], ["Si", 0.8333, 0.5, 0.1623], ["Si", 0.0, 0.8333, 0.1623], ["Si", 0.0, 0.3333, 0.1623], ["C", 1.0, 0.5, 0.1756], ["C", 0.1667, 0.8333, 0.1756], ["C", 0.0, 0.0, 0.1756], ["C", 0.1667, 0.3333, 0.1756], ["C", 0.3333, 0.6667, 0.1756], ["C", 0.3333, 0.1667, 0.1756], ["C", 0.5, 0.5, 0.1756], ["C", 0.6667, 0.8333, 0.1756], ["C", 0.5, 1.0, 0.1756], ["C", 0.6667, 0.3333, 0.1756], ["C", 0.8333, 0.6667, 0.1756], ["C", 0.8333, 0.1667, 0.1756], ["Si", 1.0, 0.5, 0.2163], ["Si", 0.1667, 0.8333, 0.2163], ["Si", 0.0, 0.0, 0.2163], ["Si", 0.1667, 0.3333, 0.2163], ["Si", 0.3333, 0.6667, 0.2163], ["Si", 0.3333, 0.1667, 0.2163], ["Si", 0.5, 0.5, 0.2163], ["Si", 0.6667, 0.8333, 0.2163], ["Si", 0.5, 1.0, 0.2163], ["Si", 0.6667, 0.3333, 0.2163], ["Si", 0.8333, 0.6667, 0.2163], ["Si", 0.8333, 0.1667, 0.2163], ["C", 0.1667, 0.6667, 0.2299], ["C", 0.3333, 0.0, 0.2299], ["C", 0.1667, 0.1667, 0.2299], ["C", 0.3333, 0.5, 0.2299], ["C", 0.5, 0.8333, 0.2299], ["C", 0.5, 0.3333, 0.2299], ["C", 0.6667, 0.6667, 0.2299], ["C", 0.8333, 0.0, 0.2299], ["C", 0.6667, 0.1667, 0.2299], ["C", 0.8333, 0.5, 0.2299], ["C", 0.0, 0.8333, 0.2299], ["C", 0.0, 0.3333, 0.2299], ["H", 0.1667, 0.6667, 0.2528], ["H", 0.3333, 0.0, 0.2528], ["H", 0.1667, 0.1667, 0.2528], ["H", 0.3333, 0.5, 0.2528], ["H", 0.5, 0.8333, 0.2528], ["H", 0.5, 0.3333, 0.2528], ["H", 0.6667, 0.6667, 0.2528], ["H", 0.8333, 0.0, 0.2528], ["H", 0.6667, 0.1667, 0.2528], ["H", 0.8333, 0.5, 0.2528], ["H", 0.0, 0.8333, 0.2528], ["H", 0.0, 0.3333, 0.2528], ["O", 0.3313, 0.6556, 0.6246], ["Si", 0.9067, 0.5921, 0.8593], ["O", 0.4828, 0.8602, 0.6756], ["Si", 0.0062, 0.4567, 0.7412], ["O", 0.5725, 0.1496, 0.7761], ["Nd", 0.1799, 0.0813, 0.6749], ["O", 0.2625, 0.5784, 0.8061], ["O", 0.0026, 0.0287, 0.6239], ["O", 0.5596, 0.5863, 0.9092], ["O", 0.8518, 0.5038, 0.8903], ["O", 0.2715, 0.0774, 0.7939], ["O", 0.542, 0.6158, 0.8081], ["Si", 0.75, 0.4781, 0.7335], ["O", 0.3392, 0.3942, 0.7803], ["O", 0.3457, 0.1839, 0.623], ["O", 0.8064, 0.6679, 0.8535], ["Si", 0.4115, 0.1962, 0.8717], ["Si", 0.4727, 0.9915, 0.6602], ["O", 0.7546, 0.0408, 0.8984], ["O", 0.5997, 0.1462, 0.6712], ["O", 0.5216, 0.035, 0.9648], ["O", 0.4319, 0.6493, 0.7594], ["O", 0.0088, 0.9764, 0.9642], ["O", 0.7226, 0.0943, 0.7202], ["O", 0.3737, 0.8964, 0.7343], ["Si", 0.992, 0.6564, 0.6367], ["O", 0.0326, 0.2836, 0.8531], ["O", 0.5247, 0.1415, 0.863], ["Nd", 0.1301, 0.6236, 0.9276], ["O", 0.0095, 0.3532, 0.906], ["O", 0.4934, 0.4733, 0.6221], ["O", 0.9951, 0.629, 0.6698], ["O", 0.7188, 0.3863, 0.7042], ["O", 0.0757, 0.726, 0.8623], ["Si", 0.6157, 0.0528, 0.7975], ["Nd", 0.7829, 0.8315, 0.7939], ["O", 0.8443, 0.649, 0.7272], ["O", 0.5248, 0.4973, 0.9652], ["O", 0.793, 0.853, 0.7433], ["Si", 0.9921, 0.1695, 0.6362], ["O", 0.4596, 0.9363, 0.8123], ["Nd", 0.5701, 0.8147, 0.9186], ["Si", 0.941, 0.8319, 0.9426], ["O", 0.5126, 0.7763, 0.8677], ["O", 0.2639, 0.0372, 0.8764], ["O", 0.9844, 0.5075, 0.6225], ["O", 0.0086, 0.9699, 0.8253], ["Si", 0.1131, 0.326, 0.8838], ["O", 0.85, 0.6606, 0.6237], ["Nd", 0.773, 0.2345, 0.8729], ["Si", 0.3899, 0.5624, 0.7899], ["Nd", 0.3802, 0.4344, 0.727], ["O", 0.033, 0.3445, 0.7599], ["O", 0.2067, 0.206, 0.7156], ["Si", 0.8259, 0.781, 0.7148], ["O", 0.3275, 0.6443, 0.9607], ["O", 0.4464, 0.2797, 0.903], ["O", 0.441, 0.3291, 0.6707], ["Nd", 0.8412, 0.3298, 0.6706], ["O", 0.6626, 0.2219, 0.9214], ["O", 0.8046, 0.1828, 0.9672], ["O", 0.8922, 0.4702, 0.8362], ["O", 0.6613, 0.3259, 0.9689], ["Nd", 0.6882, 0.4805, 0.9263], ["O", 0.5908, 0.4148, 0.7485], ["O", 0.1197, 0.1869, 0.8981], ["O", 0.8503, 0.6872, 0.9632], ["O", 0.1357, 0.3062, 0.9648], ["O", 0.7481, 0.1586, 0.819], ["Nd", 0.9282, 0.1186, 0.9326], ["O", 0.675, 0.7188, 0.697], ["Nd", 0.5439, 0.1493, 0.7234], ["O", 0.6675, 0.9551, 0.7791], ["O", 0.0072, 0.4158, 0.7078], ["Nd", 0.0019, 0.3615, 0.8097], ["Nd", 0.9622, 0.1266, 0.731], ["O", 0.8505, 0.1735, 0.623], ["Nd", 0.3573, 0.8602, 0.8587], ["O", 0.8518, 0.4375, 0.7535], ["Nd", 0.5096, 0.5685, 0.8602], ["Nd", 0.4797, 0.2947, 0.7978], ["Si", 0.0963, 0.9978, 0.7945], ["Nd", 0.3161, 0.0158, 0.93], ["O", 0.4155, 0.3049, 0.8467], ["O", 0.0417, 0.8335, 0.7827], ["O", 0.9899, 0.1767, 0.67], ["Si", 0.6643, 0.1882, 0.9543], ["O", 0.1384, 0.3103, 0.6228], ["O", 0.8466, 0.8589, 0.9188], ["O", 0.3362, 0.1849, 0.9646], ["O", 0.9855, 0.5019, 0.9645], ["O", 0.6346, 0.335, 0.6248], ["O", 0.1338, 0.8027, 0.6237], ["Nd", 0.5102, 0.6654, 0.6565], ["Nd", 0.2562, 0.816, 0.7777], ["O", 0.0149, 0.0673, 0.7763], ["O", 0.0572, 0.8238, 0.921], ["Nd", 0.334, 0.3941, 0.9334], ["O", 0.1907, 0.8323, 0.9654], ["O", 0.3488, 0.8343, 0.9096], ["Si", 0.4847, 0.3286, 0.6382], ["O", 0.3551, 0.5963, 0.6991], ["O", 0.2731, 0.4681, 0.886], ["O", 0.1283, 0.6249, 0.7449], ["O", 0.9698, 0.9108, 0.7004], ["Nd", 0.5692, 0.8414, 0.7276], ["O", 0.3201, 0.9696, 0.6738], ["Nd", 0.0053, 0.9155, 0.8728], ["O", 0.6843, 0.8621, 0.9639], ["O", 0.4805, 0.9888, 0.6251], ["O", 0.6677, 0.8295, 0.6236], ["Nd", 0.2192, 0.7099, 0.697]]}, "structure_after_r2scan": {"lattice_angstrom": [[9.228, 5.328, 0.0], [-9.228, 5.328, 0.0], [0.0, 0.0, 46.558]], "sites_fractional": [["Si", 0.9974, 0.4978, 0.5876], ["Si", 0.1619, 0.8273, 0.5887], ["Si", 0.9987, 0.0004, 0.5881], ["Si", 0.1646, 0.3319, 0.5878], ["Si", 0.3324, 0.6644, 0.5905], ["Si", 0.3312, 0.1662, 0.588], ["Si", 0.498, 0.4971, 0.5869], ["Si", 0.6658, 0.8333, 0.59], ["Si", 0.4948, 0.9951, 0.5908], ["Si", 0.6606, 0.3327, 0.5894], ["Si", 0.8332, 0.6643, 0.5895], ["Si", 0.8316, 0.1656, 0.588], ["C", 0.1657, 0.6642, 0.5751], ["C", 0.3295, 0.9972, 0.5766], ["C", 0.1658, 0.1655, 0.5747], ["C", 0.3315, 0.498, 0.5753], ["C", 0.4984, 0.8327, 0.576], ["C", 0.4973, 0.3307, 0.5741], ["C", 0.6667, 0.6651, 0.576], ["C", 0.8322, 0.9997, 0.5751], ["C", 0.6631, 0.1652, 0.5773], ["C", 0.829, 0.4966, 0.5753], ["C", 0.9976, 0.8329, 0.5757], ["C", 0.9979, 0.3325, 0.5747], ["Si", 0.167, 0.6663, 0.5347], ["Si", 0.3324, 0.9989, 0.5351], ["Si", 0.1667, 0.1664, 0.5343], ["Si", 0.3328, 0.4997, 0.5346], ["Si", 0.4995, 0.8333, 0.5353], ["Si", 0.4997, 0.3328, 0.534], ["Si", 0.6671, 0.6666, 0.5349], ["Si", 0.8328, 0.9997, 0.5346], ["Si", 0.6659, 0.1662, 0.5352], ["Si", 0.8319, 0.4992, 0.5347], ["Si", 0.9993, 0.8333, 0.5348], ["Si", 0.9998, 0.3335, 0.5343], ["C", 0.1667, 0.5, 0.5211], ["C", 0.3333, 0.8333, 0.5211], ["C", 0.1667, 1.0, 0.5211], ["C", 0.3333, 0.3333, 0.5211], ["C", 0.5, 0.6667, 0.5211], ["C", 0.5, 0.1667, 0.5211], ["C", 0.6667, 0.5, 0.5211], ["C", 0.8333, 0.8333, 0.5211], ["C", 0.6667, 1.0, 0.5211], ["C", 0.8333, 0.3333, 0.5211], ["C", 0.0, 0.6667, 0.5211], ["C", 0.0, 0.1667, 0.5211], ["Si", 0.1667, 0.5, 0.4804], ["Si", 0.3333, 0.8333, 0.4804], ["Si", 0.1667, 1.0, 0.4804], ["Si", 0.3333, 0.3333, 0.4804], ["Si", 0.5, 0.6667, 0.4804], ["Si", 0.5, 0.1667, 0.4804], ["Si", 0.6667, 0.5, 0.4804], ["Si", 0.8333, 0.8333, 0.4804], ["Si", 0.6667, 1.0, 0.4804], ["Si", 0.8333, 0.3333, 0.4804], ["Si", 0.0, 0.6667, 0.4804], ["Si", 0.0, 0.1667, 0.4804], ["C", 0.1667, 0.6667, 0.4669], ["C", 0.3333, 0.0, 0.4669], ["C", 0.1667, 0.1667, 0.4669], ["C", 0.3333, 0.5, 0.4669], ["C", 0.5, 0.8333, 0.4669], ["C", 0.5, 0.3333, 0.4669], ["C", 0.6667, 0.6667, 0.4669], ["C", 0.8333, 0.0, 0.4669], ["C", 0.6667, 0.1667, 0.4669], ["C", 0.8333, 0.5, 0.4669], ["C", 0.0, 0.8333, 0.4669], ["C", 0.0, 0.3333, 0.4669], ["Si", 0.1667, 0.6667, 0.4264], ["Si", 0.3333, 0.0, 0.4264], ["Si", 0.1667, 0.1667, 0.4264], ["Si", 0.3333, 0.5, 0.4264], ["Si", 0.5, 0.8333, 0.4264], ["Si", 0.5, 0.3333, 0.4264], ["Si", 0.6667, 0.6667, 0.4264], ["Si", 0.8333, 0.0, 0.4264], ["Si", 0.6667, 0.1667, 0.4264], ["Si", 0.8333, 0.5, 0.4264], ["Si", 0.0, 0.8333, 0.4264], ["Si", 0.0, 0.3333, 0.4264], ["C", 1.0, 0.5, 0.413], ["C", 0.1667, 0.8333, 0.413], ["C", 0.0, 0.0, 0.413], ["C", 0.1667, 0.3333, 0.413], ["C", 0.3333, 0.6667, 0.413], ["C", 0.3333, 0.1667, 0.413], ["C", 0.5, 0.5, 0.413], ["C", 0.6667, 0.8333, 0.413], ["C", 0.5, 1.0, 0.413], ["C", 0.6667, 0.3333, 0.413], ["C", 0.8333, 0.6667, 0.413], ["C", 0.8333, 0.1667, 0.413], ["Si", 1.0, 0.5, 0.3723], ["Si", 0.1667, 0.8333, 0.3723], ["Si", 0.0, 0.0, 0.3723], ["Si", 0.1667, 0.3333, 0.3723], ["Si", 0.3333, 0.6667, 0.3723], ["Si", 0.3333, 0.1667, 0.3723], ["Si", 0.5, 0.5, 0.3723], ["Si", 0.6667, 0.8333, 0.3723], ["Si", 0.5, 1.0, 0.3723], ["Si", 0.6667, 0.3333, 0.3723], ["Si", 0.8333, 0.6667, 0.3723], ["Si", 0.8333, 0.1667, 0.3723], ["C", 0.1667, 0.6667, 0.3587], ["C", 0.3333, 0.0, 0.3587], ["C", 0.1667, 0.1667, 0.3587], ["C", 0.3333, 0.5, 0.3587], ["C", 0.5, 0.8333, 0.3587], ["C", 0.5, 0.3333, 0.3587], ["C", 0.6667, 0.6667, 0.3587], ["C", 0.8333, 0.0, 0.3587], ["C", 0.6667, 0.1667, 0.3587], ["C", 0.8333, 0.5, 0.3587], ["C", 0.0, 0.8333, 0.3587], ["C", 0.0, 0.3333, 0.3587], ["H", 0.1667, 0.6667, 0.3358], ["H", 0.3333, 0.0, 0.3358], ["H", 0.1667, 0.1667, 0.3358], ["H", 0.3333, 0.5, 0.3358], ["H", 0.5, 0.8333, 0.3358], ["H", 0.5, 0.3333, 0.3358], ["H", 0.6667, 0.6667, 0.3358], ["H", 0.8333, 0.0, 0.3358], ["H", 0.6667, 0.1667, 0.3358], ["H", 0.8333, 0.5, 0.3358], ["H", 0.0, 0.8333, 0.3358], ["H", 0.0, 0.3333, 0.3358], ["Si", 0.9995, 0.5021, 0.9991], ["Si", 0.1753, 0.8319, 0.9996], ["Si", 0.0048, 0.9975, 0.0006], ["Si", 0.1624, 0.329, 0.9987], ["Si", 0.3319, 0.6602, 0.9958], ["Si", 0.3345, 0.1708, 0.9991], ["Si", 0.5055, 0.5003, 0.9993], ["Si", 0.6698, 0.8393, 0.9976], ["Si", 0.5017, 0.0036, 0.0004], ["Si", 0.6662, 0.3369, 0.0043], ["Si", 0.8372, 0.6714, 0.9997], ["Si", 0.8333, 0.1711, 0.0026], ["C", 0.1695, 0.6642, 0.0129], ["C", 0.3363, 0.0038, 0.013], ["C", 0.1667, 0.1657, 0.0133], ["C", 0.3342, 0.4973, 0.0116], ["C", 0.499, 0.8331, 0.011], ["C", 0.4993, 0.334, 0.0147], ["C", 0.6702, 0.6717, 0.0122], ["C", 0.8378, 0.0034, 0.0126], ["C", 0.6664, 0.1676, 0.0153], ["C", 0.8345, 0.5046, 0.0137], ["C", 0.005, 0.8325, 0.0132], ["C", 0.0006, 0.336, 0.0135], ["Si", 0.1677, 0.6658, 0.0534], ["Si", 0.3339, 0.0007, 0.0538], ["Si", 0.1667, 0.1665, 0.0538], ["Si", 0.3332, 0.4996, 0.0529], ["Si", 0.4988, 0.8324, 0.0529], ["Si", 0.4989, 0.3332, 0.0545], ["Si", 0.6671, 0.6676, 0.0534], ["Si", 0.8343, 0.0004, 0.0538], ["Si", 0.666, 0.1661, 0.0552], ["Si", 0.8341, 0.5019, 0.0543], ["Si", 0.0009, 0.8327, 0.054], ["Si", 0.0008, 0.3343, 0.054], ["C", 0.1667, 0.5, 0.0675], ["C", 0.3333, 0.8333, 0.0675], ["C", 0.1667, 1.0, 0.0675], ["C", 0.3333, 0.3333, 0.0675], ["C", 0.5, 0.6667, 0.0675], ["C", 0.5, 0.1667, 0.0675], ["C", 0.6667, 0.5, 0.0675], ["C", 0.8333, 0.8333, 0.0675], ["C", 0.6667, 1.0, 0.0675], ["C", 0.8333, 0.3333, 0.0675], ["C", 0.0, 0.6667, 0.0675], ["C", 0.0, 0.1667, 0.0675], ["Si", 0.1667, 0.5, 0.1082], ["Si", 0.3333, 0.8333, 0.1082], ["Si", 0.1667, 1.0, 0.1082], ["Si", 0.3333, 0.3333, 0.1082], ["Si", 0.5, 0.6667, 0.1082], ["Si", 0.5, 0.1667, 0.1082], ["Si", 0.6667, 0.5, 0.1082], ["Si", 0.8333, 0.8333, 0.1082], ["Si", 0.6667, 1.0, 0.1082], ["Si", 0.8333, 0.3333, 0.1082], ["Si", 0.0, 0.6667, 0.1082], ["Si", 0.0, 0.1667, 0.1082], ["C", 0.1667, 0.6667, 0.1217], ["C", 0.3333, 0.0, 0.1217], ["C", 0.1667, 0.1667, 0.1217], ["C", 0.3333, 0.5, 0.1217], ["C", 0.5, 0.8333, 0.1217], ["C", 0.5, 0.3333, 0.1217], ["C", 0.6667, 0.6667, 0.1217], ["C", 0.8333, 0.0, 0.1217], ["C", 0.6667, 0.1667, 0.1217], ["C", 0.8333, 0.5, 0.1217], ["C", 0.0, 0.8333, 0.1217], ["C", 0.0, 0.3333, 0.1217], ["Si", 0.1667, 0.6667, 0.1623], ["Si", 0.3333, 0.0, 0.1623], ["Si", 0.1667, 0.1667, 0.1623], ["Si", 0.3333, 0.5, 0.1623], ["Si", 0.5, 0.8333, 0.1623], ["Si", 0.5, 0.3333, 0.1623], ["Si", 0.6667, 0.6667, 0.1623], ["Si", 0.8333, 0.0, 0.1623], ["Si", 0.6667, 0.1667, 0.1623], ["Si", 0.8333, 0.5, 0.1623], ["Si", 0.0, 0.8333, 0.1623], ["Si", 0.0, 0.3333, 0.1623], ["C", 1.0, 0.5, 0.1756], ["C", 0.1667, 0.8333, 0.1756], ["C", 0.0, 0.0, 0.1756], ["C", 0.1667, 0.3333, 0.1756], ["C", 0.3333, 0.6667, 0.1756], ["C", 0.3333, 0.1667, 0.1756], ["C", 0.5, 0.5, 0.1756], ["C", 0.6667, 0.8333, 0.1756], ["C", 0.5, 1.0, 0.1756], ["C", 0.6667, 0.3333, 0.1756], ["C", 0.8333, 0.6667, 0.1756], ["C", 0.8333, 0.1667, 0.1756], ["Si", 1.0, 0.5, 0.2163], ["Si", 0.1667, 0.8333, 0.2163], ["Si", 0.0, 0.0, 0.2163], ["Si", 0.1667, 0.3333, 0.2163], ["Si", 0.3333, 0.6667, 0.2163], ["Si", 0.3333, 0.1667, 0.2163], ["Si", 0.5, 0.5, 0.2163], ["Si", 0.6667, 0.8333, 0.2163], ["Si", 0.5, 1.0, 0.2163], ["Si", 0.6667, 0.3333, 0.2163], ["Si", 0.8333, 0.6667, 0.2163], ["Si", 0.8333, 0.1667, 0.2163], ["C", 0.1667, 0.6667, 0.2299], ["C", 0.3333, 0.0, 0.2299], ["C", 0.1667, 0.1667, 0.2299], ["C", 0.3333, 0.5, 0.2299], ["C", 0.5, 0.8333, 0.2299], ["C", 0.5, 0.3333, 0.2299], ["C", 0.6667, 0.6667, 0.2299], ["C", 0.8333, 0.0, 0.2299], ["C", 0.6667, 0.1667, 0.2299], ["C", 0.8333, 0.5, 0.2299], ["C", 0.0, 0.8333, 0.2299], ["C", 0.0, 0.3333, 0.2299], ["H", 0.1667, 0.6667, 0.2528], ["H", 0.3333, 0.0, 0.2528], ["H", 0.1667, 0.1667, 0.2528], ["H", 0.3333, 0.5, 0.2528], ["H", 0.5, 0.8333, 0.2528], ["H", 0.5, 0.3333, 0.2528], ["H", 0.6667, 0.6667, 0.2528], ["H", 0.8333, 0.0, 0.2528], ["H", 0.6667, 0.1667, 0.2528], ["H", 0.8333, 0.5, 0.2528], ["H", 0.0, 0.8333, 0.2528], ["H", 0.0, 0.3333, 0.2528], ["O", 0.3355, 0.6545, 0.6247], ["Si", 0.9248, 0.5959, 0.8655], ["O", 0.4826, 0.8592, 0.6742], ["Si", 0.0168, 0.4502, 0.7421], ["O", 0.5742, 0.1687, 0.7798], ["Nd", 0.1875, 0.0882, 0.6749], ["O", 0.2752, 0.5806, 0.8029], ["O", 0.0066, 0.027, 0.624], ["O", 0.5629, 0.5835, 0.9106], ["O", 0.8876, 0.5144, 0.8974], ["O", 0.2572, 0.1257, 0.8059], ["O", 0.5445, 0.5939, 0.8089], ["Si", 0.7645, 0.486, 0.7317], ["O", 0.3555, 0.4116, 0.7727], ["O", 0.3461, 0.1888, 0.6239], ["O", 0.814, 0.6607, 0.8625], ["Si", 0.4316, 0.197, 0.8736], ["Si", 0.4689, 0.993, 0.6606], ["O", 0.7517, 0.0418, 0.9015], ["O", 0.5916, 0.1438, 0.6738], ["O", 0.5254, 0.0418, 0.9638], ["O", 0.4791, 0.6912, 0.7622], ["O", 0.0071, 0.9766, 0.9643], ["O", 0.7476, 0.1059, 0.7167], ["O", 0.4019, 0.9078, 0.7327], ["Si", 0.9995, 0.654, 0.6378], ["O", 0.0339, 0.2708, 0.8528], ["O", 0.5376, 0.1292, 0.8683], ["Nd", 0.1315, 0.63, 0.9287], ["O", 0.031, 0.3492, 0.9062], ["O", 0.4961, 0.4787, 0.6228], ["O", 0.0162, 0.6343, 0.6709], ["O", 0.7376, 0.391, 0.7031], ["O", 0.0929, 0.7337, 0.8658], ["Si", 0.6283, 0.0746, 0.7995], ["Nd", 0.7759, 0.849, 0.7899], ["O", 0.8515, 0.6588, 0.7269], ["O", 0.5238, 0.4924, 0.9649], ["O", 0.7981, 0.8654, 0.7398], ["Si", 0.997, 0.1677, 0.6362], ["O", 0.4775, 0.9429, 0.8136], ["Nd", 0.5738, 0.8126, 0.9184], ["Si", 0.9445, 0.8347, 0.942], ["O", 0.5114, 0.7683, 0.8684], ["O", 0.2762, 0.0422, 0.8763], ["O", 0.9886, 0.5053, 0.6231], ["O", 0.9778, 0.9279, 0.8238], ["Si", 0.1217, 0.309, 0.8829], ["O", 0.8569, 0.6593, 0.6248], ["Nd", 0.7881, 0.238, 0.8755], ["Si", 0.4086, 0.5696, 0.7877], ["Nd", 0.4041, 0.4362, 0.7228], ["O", 0.026, 0.3358, 0.7639], ["O", 0.2176, 0.2149, 0.7151], ["Si", 0.8365, 0.7901, 0.7125], ["O", 0.3253, 0.6423, 0.9606], ["O", 0.4535, 0.2727, 0.9058], ["O", 0.4463, 0.3389, 0.6712], ["Nd", 0.8416, 0.2971, 0.6745], ["O", 0.6833, 0.2404, 0.9213], ["O", 0.8091, 0.1815, 0.9667], ["O", 0.908, 0.4733, 0.8425], ["O", 0.6663, 0.3284, 0.9687], ["Nd", 0.6941, 0.481, 0.9274], ["O", 0.6019, 0.4149, 0.7457], ["O", 0.1124, 0.1622, 0.8976], ["O", 0.8523, 0.6876, 0.9624], ["O", 0.1416, 0.3063, 0.9641], ["O", 0.7594, 0.1782, 0.8214], ["Nd", 0.9342, 0.1176, 0.9329], ["O", 0.6886, 0.7262, 0.6935], ["Nd", 0.5766, 0.1615, 0.7281], ["O", 0.6905, 0.9953, 0.7779], ["O", 0.0136, 0.39, 0.7101], ["Nd", 0.0082, 0.3743, 0.8129], ["Nd", 0.9806, 0.1327, 0.7326], ["O", 0.8541, 0.1725, 0.6239], ["Nd", 0.3709, 0.8699, 0.8604], ["O", 0.8661, 0.4479, 0.7524], ["Nd", 0.5286, 0.5706, 0.8618], ["Nd", 0.4726, 0.3081, 0.7987], ["Si", 0.1034, 0.9881, 0.7978], ["Nd", 0.3196, 0.0126, 0.9299], ["O", 0.4652, 0.3191, 0.8491], ["O", 0.1276, 0.8558, 0.7876], ["O", 0.9971, 0.1736, 0.67], ["Si", 0.6726, 0.1933, 0.9535], ["O", 0.1417, 0.3095, 0.623], ["O", 0.8548, 0.8646, 0.9178], ["O", 0.3342, 0.1799, 0.9641], ["O", 0.9869, 0.5034, 0.9647], ["O", 0.6337, 0.3355, 0.6251], ["O", 0.1377, 0.8007, 0.6238], ["Nd", 0.5132, 0.67, 0.6553], ["Nd", 0.299, 0.8007, 0.7765], ["O", 0.0129, 0.0276, 0.7741], ["O", 0.0673, 0.8319, 0.9216], ["Nd", 0.3384, 0.3849, 0.9327], ["O", 0.1965, 0.8324, 0.9653], ["O", 0.3583, 0.8349, 0.9108], ["Si", 0.4877, 0.3335, 0.6386], ["O", 0.3781, 0.6111, 0.7], ["O", 0.2891, 0.437, 0.8833], ["O", 0.1471, 0.6175, 0.7435], ["O", 0.9851, 0.9186, 0.6994], ["Nd", 0.5829, 0.8473, 0.7225], ["O", 0.311, 0.9609, 0.673], ["Nd", 0.0168, 0.9147, 0.8731], ["O", 0.686, 0.8622, 0.9634], ["O", 0.4822, 0.9946, 0.6255], ["O", 0.6724, 0.833, 0.624], ["Nd", 0.2346, 0.7196, 0.6971]]}, "definitions": "The barrier for holes is the channel's valence edge less the insulator's, and that for electrons is the insulator's conduction edge less the channel's. By our own rule, the glass's valence edge passes over one filled level for every 20 anions, which in oxides usually puts it 0.2 to 0.7 eV under the highest, and with nitrogen can put it further. Its conduction edge passes over up to as many empty levels that are spread over fewer than ten atoms.", "run_times": ["r²SCAN and HSE06 on the channel's crystal in our DFT code (8 atoms): 8 s on 16 vCPUs (Intel Xeon).", "melt, quench and vibrations of the glass with PET-MAD, 6 runs (100 atoms): 1,886 to 2,344 s each on 4 vCPUs (AMD EPYC).", "r²SCAN relaxation of the glass in our DFT code, 6 runs (100 atoms): 106 to 655 s each on 16 vCPUs (AMD EPYC, Intel Xeon).", "levels of the glass in our DFT code, once with HSE06 and twice with dielectric-dependent PBE0, 6 runs (100 atoms): 160 to 350 s each on 16 vCPUs (AMD EPYC, Intel Xeon).", "melt and quench of the insulator on the channel with PET-MAD, 10 runs (280 atoms): 775 to 2,357 s each on 16 vCPUs (AMD EPYC, Intel Xeon).", "r²SCAN relaxation of the stack in our DFT code, 10 runs (376 atoms): 218 to 390 s each on 16 vCPUs (AMD EPYC, Intel Xeon)."]}